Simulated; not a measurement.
{"formula": "BaGeSe3", "space_group": "C2/m", "property": "effective masses", "method": {"name": "r²SCAN+rVV10 without spin–orbit coupling or phonons, as the bare bands' conductivity masses, averaged over each edge's carriers at 300 K", "program": "The DFT code and BoltzTraP2 26.3.1", "known_error": "In our tests against HSE06 with spin–orbit coupling, r²SCAN's mean masses were 8% off for the electrons of 12 semiconductors and 13% off for the holes of nine, which were mostly too light."}, "notes": ["A carrier's mass is the harmonic mean over directions.", "The distance to the next band is the least at one k-point, among the states within 0.1 eV of the edge.", "The remaining notes are on the crystal's structure and ground state.", "The gap in r²SCAN+rVV10 is typically 20 to 30% too narrow, by our tests."], "values": {"electron_mass_mₑ": 0.77, "electron_masses_by_direction_mₑ": {"at 14° from a": 0.53, "at 14° from the normal to the ab plane": 0.95, "along b": 1.0}, "electron_density_of_states_mass_mₑ": 0.76, "effective_density_of_conduction_states_at_300_K_per_cm3": 1.7e+19, "conduction_bottom_at": "Γ", "distance_to_the_next_conduction_band_eV": 0.18, "hole_mass_mₑ": 0.85, "hole_masses_by_direction_mₑ": {"at 11° from [10−1]": 0.37, "along b": 1.6, "at 30° from [101]": 5.3}, "hole_density_of_states_mass_mₑ": 1.8, "effective_density_of_valence_states_at_300_K_per_cm3": 6.3e+19, "valence_top_at": "Γ", "distance_to_the_next_valence_band_eV": 0.2}, "structure": {"cell": {"a": 11.574, "b": 9.648, "c": 5.242, "beta": 92.15}, "sites": [["Ba", "4i", 0.1864, 0, 0.7568], ["Ge", "4g", 0, 0.3323, 0], ["Se", "4i", 0.391, 0, 0.2316], ["Se", "8j", 0.1299, 0.2063, 0.2481]], "relaxed_in": "r²SCAN+rVV10", "starting_structure": "a calculated one from the Alexandria database"}, "ground_state": {"method": "r²SCAN+rVV10", "program": "dft", "energy_above_hull_meV_per_atom": 46, "magnetic_order": "none"}, "notes_on_the_results": {"notes": ["The remaining notes are on the crystal's structure and ground state.", "The crystal lies 46 meV per atom above another structure of this formula, one built by analogy with a form of BaGeS₃, in space group P2_1/c."]}, "run_times": {"this_property": ["r²SCAN+rVV10 single point with band energies, 5 runs (10 atoms, 30 k-points): from 12 s (bands at 60 k-points) to 47 s (bands at 320 k-points) on 16 vCPUs (Intel Xeon), summing to 2.1 min.", "BoltzTraP2, band interpolation and Boltzmann transport (10 atoms, 5 bands, 578 irreducible k-points): 5 s on 4 vCPUs (AMD EPYC).", "Together these used 34 vCPU-minutes."]}}